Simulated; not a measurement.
{"material": "amorphous SiO₂/largely crystalline HfO₂ with an oxide layer of 75% Sc and 25% V", "family": "dipole layers between amorphous silica and largely crystalline hafnia", "design": {"dopant": "V", "codopant": "Sc", "share": 75}, "added_cations_1e14_per_cm2": {"Sc": 5.44, "V": 1.81}, "method": "Learned potentials made this structure. NEP89 quenched the two films, and PET-MAD relaxed them, and then, with every mass set to 25 u, melted the middle of the stack at 5000 K, held it at 3200 K for 4.5 ps, cooled it to 1400 K in 9 ps and then to 100 K, and relaxed it. r²SCAN at 500 eV (PAW, Γ point, dipole correction) then relaxed it for up to 12 steps, towards 0.12 eV/Å. Atoms tagged 0 stayed where the potentials put them, and those tagged 2 moved as one body. The undoped stacks' and crystalline oxides' values were calculated beforehand in the DFT code, with the same PAW files. A threshold shift is the vacuum step of a blank, which is the same stack with a layer of HfO₂, less this stack's.", "check_against_measurements": "This method missed its check: for six elements, differences between mean shifts were 0.32 V off, where 0.25 was allowed and predicting no change gives 0.44. That supports a large change's direction, and not its size. The other quantities are unchecked. Measured with Sc alone, in other stacks: −0.05 V for a whole film of its oxide, with fixed charge taken out (Adachi et al., ECS Transactions 11(4), 157, 2007). No measured shift was compared for V.", "limits": "There is no silicon channel, gate metal or fixed charge, and the layer was put at the interface by hand. The potentials have no explicit long-range electrostatics. PET-MAD's energies favour large dipoles more than r²SCAN's do, so it probably exaggerates differences between layers. The slab's free faces can set its gap. The melt's height is fixed by an assumed volume for each oxide, which the added thickness mostly repeats.", "note": "This is one small glass. Its step scatters from glass to glass by 0.6 to 1.2 V, depending on the layer, so only the mean of many is a prediction. A state's shares are as the DFT code divides it among the atoms, and another division would give other shares.", "zero_of_the_shifts": "The blank only adds HfO₂ to HfO₂, which should shift nothing, yet its vacuum step lies 0.26 ± 0.05 V from that of the stack with no layer, for an unknown cause. So the zero of these shifts is unsure by about that much, and those from the blank were mostly more negative than the measured ones. This layer's mean shift is negative from the blank and positive from the stack with no layer, so the calculation doesn't show which way it moves a threshold.", "threshold_shift_of_all_cells_V": {"mean": -0.195, "standard_error": 0.083, "cells": 126, "mean_from_the_stack_with_no_layer": 0.074}, "r2SCAN": {"vacuum_step_hafnia_less_silica_eV": -2.343, "slab_gap_eV": 2.091, "highest_filled_state_shares": {"O": 0.96, "Si": 0.03, "Hf": 0.0, "Sc": 0.01, "V": 0.0}, "lowest_empty_state_shares": {"O": 0.23, "Si": 0.01, "Hf": 0.0, "Sc": 0.03, "V": 0.72}, "threshold_shift_V": 0.502, "largest_force_left_eV_per_angstrom": 0.393, "dopants": {"Sc": {"effective_coordination_number": 4.43, "oxygen_bond_angstrom": 2.053, "share_of_its_oxygens_on_Si": 0.55, "share_of_its_oxygens_on_Hf": 0.36}, "V": {"effective_coordination_number": 3.61, "oxygen_bond_angstrom": 1.717, "share_of_its_oxygens_on_Si": 0.38, "share_of_its_oxygens_on_Hf": 0.12}}, "Si_O_Si_bridges": 40, "oxygens_on_one_Si": 16, "O_O_bonds": 0}, "structure_from_the_learned_potentials": {"cell_angstrom": [10.5, 10.5, 29.0], "elements": "O Si O Si O O Si Si O Si O Si O O O O Si O O O O Si Si O O O Si O O O O O Si O O O O Si O O O O Si O O Si Si Si O O O Si O O Si O O O O O O Si Si O O O O O Si Si Si Si O Hf O O Hf O O O Hf Hf O O O Hf O Hf O Hf O O Hf O O O O Hf O O O O O Hf Hf O O Hf Hf O O Hf Hf O Hf O O Hf O O O O O O O O Hf O Hf O Hf O O O O O O Hf O O O Hf Hf Hf Sc Sc O O O O O Sc O Sc Sc O O O V O O Sc V O O O", "tags": "0011100001111100010101111001100101010111011010111111001101100000000000111122222221121211112122221211111121212222222221211112222111221212111121111111111111111111111111", "positions_angstrom": [[10.264, 2.8, 5.391], [2.263, 7.018, 6.936], [8.334, 7.363, 17.754], [4.869, 9.02, 11.584], [3.028, 6.366, 11.115], [3.798, 2.827, 8.181], [10.419, 5.594, 7.431], [8.931, 3.667, 5.9], [3.517, 6.931, 5.933], [2.429, 8.932, 15.406], [4.611, 1.269, 10.058], [3.856, 2.695, 9.827], [9.055, 6.61, 10.593], [3.802, 8.712, 10.386], [2.628, 7.058, 8.516], [5.298, 7.05, 7.757], [6.586, 6.3, 8.349], [8.163, 8.488, 12.757], [7.691, 7.498, 8.414], [6.078, 9.771, 10.844], [1.378, 5.684, 6.753], [8.686, 9.407, 13.968], [3.766, 0.538, 13.884], [9.282, 2.635, 9.967], [0.579, 0.083, 11.001], [4.754, 1.205, 6.239], [3.985, 2.627, 6.576], [7.234, 1.247, 9.678], [10.145, 10.047, 13.516], [5.816, 10.239, 8.21], [1.142, 0.468, 6.022], [5.3, 7.662, 12.337], [9.658, 3.0, 8.462], [2.486, 10.378, 14.645], [2.437, 2.69, 6.028], [3.278, 1.857, 13.083], [10.167, 6.987, 8.208], [7.358, 3.849, 12.967], [2.39, 2.469, 10.61], [4.286, 9.919, 12.82], [7.506, 3.908, 5.114], [1.255, 8.172, 10.428], [5.893, 0.374, 9.675], [3.308, 9.922, 7.332], [8.779, 1.016, 11.909], [5.055, 7.336, 6.169], [0.455, 9.466, 9.845], [9.051, 7.511, 9.267], [6.232, 5.905, 9.856], [7.127, 2.978, 11.623], [9.409, 9.051, 9.647], [2.123, 2.547, 12.196], [1.452, 8.335, 6.428], [1.031, 9.946, 8.428], [2.705, 7.554, 10.05], [0.652, 1.958, 12.699], [5.306, 8.948, 5.946], [9.0, 3.849, 13.141], [4.5, 3.905, 10.631], [5.923, 6.235, 5.304], [10.247, 4.506, 8.614], [1.723, 9.815, 7.006], [6.281, 4.722, 5.875], [6.855, 5.044, 7.364], [4.933, 3.802, 5.947], [8.547, 2.899, 7.283], [9.44, 5.187, 6.21], [0.447, 2.175, 7.876], [0.943, 2.064, 6.307], [4.836, 10.209, 6.904], [10.288, 0.61, 12.301], [8.085, 1.968, 10.812], [0.14, 5.948, 13.323], [0.887, 9.326, 18.347], [0.638, 6.344, 23.823], [0.633, 8.786, 23.884], [9.387, 2.398, 23.461], [2.384, 6.394, 21.864], [4.133, 6.343, 23.821], [2.385, 1.146, 21.88], [2.384, 7.64, 23.453], [3.851, 4.176, 18.228], [5.6, 0.546, 18.018], [9.384, 9.118, 22.071], [1.19, 8.822, 16.422], [5.887, 2.398, 23.462], [0.367, 3.985, 15.165], [5.811, 1.387, 19.835], [6.168, 6.83, 15.638], [2.178, 6.568, 19.755], [5.881, 6.398, 21.863], [1.813, 4.08, 12.735], [0.637, 4.981, 22.346], [2.385, 3.864, 22.065], [7.636, 8.786, 23.886], [0.635, 3.543, 23.88], [4.324, 2.706, 19.694], [9.384, 7.642, 23.454], [2.324, 2.841, 18.206], [4.159, 0.047, 20.19], [5.588, 8.169, 18.788], [7.651, 5.122, 20.194], [0.637, 2.461, 20.089], [9.303, 6.442, 19.704], [4.135, 10.233, 22.362], [7.542, 10.476, 20.174], [9.388, 6.394, 21.867], [7.879, 3.767, 18.345], [7.636, 10.234, 22.364], [5.886, 3.869, 22.067], [7.636, 1.101, 23.839], [2.385, 2.396, 23.462], [0.635, 10.233, 22.363], [9.389, 3.864, 22.062], [7.638, 4.98, 22.343], [0.638, 1.099, 23.839], [4.133, 8.784, 23.882], [9.471, 1.229, 19.711], [4.136, 1.098, 23.838], [6.563, 3.348, 14.243], [4.122, 5.611, 20.043], [0.593, 5.256, 20.262], [9.52, 2.502, 18.149], [5.886, 9.122, 22.075], [7.638, 3.543, 23.877], [5.886, 1.15, 21.88], [5.884, 7.64, 23.453], [0.368, 7.67, 19.384], [7.548, 9.144, 18.587], [9.437, 10.089, 18.371], [4.135, 4.98, 22.345], [2.384, 9.119, 22.071], [7.717, 7.685, 20.088], [9.386, 1.145, 21.881], [8.275, 5.52, 15.841], [7.633, 6.346, 23.817], [0.748, 10.476, 20.163], [2.42, 1.465, 19.724], [2.223, 5.387, 18.19], [7.003, 9.515, 16.716], [4.134, 3.541, 23.878], [6.609, 0.843, 15.953], [4.176, 9.489, 18.124], [6.054, 6.411, 19.72], [2.348, 6.11, 12.978], [4.727, 7.398, 14.282], [4.308, 4.101, 16.366], [2.624, 7.744, 14.271], [9.439, 5.045, 18.277], [7.017, 5.412, 12.635], [4.931, 0.839, 14.961], [6.085, 4.482, 15.808], [3.873, 8.798, 16.224], [0.603, 3.837, 18.601], [8.686, 6.643, 12.434], [7.813, 0.146, 14.531], [7.561, 2.45, 19.793], [2.76, 8.281, 18.949], [7.869, 7.095, 16.072], [2.441, 0.181, 18.136], [6.065, 5.013, 18.171], [5.168, 5.586, 11.415], [0.132, 4.226, 13.617], [8.863, 8.162, 15.101], [4.166, 5.687, 13.568], [6.976, 2.749, 16.819]]}, "structure_after_r2SCAN": {"cell_angstrom": [10.5, 10.5, 29.0], "elements": "O Si O Si O O Si Si O Si O Si O O O O Si O O O O Si Si O O O Si O O O O O Si O O O O Si O O O O Si O O Si Si Si O O O Si O O Si O O O O O O Si Si O O O O O Si Si Si Si O Hf O O Hf O O O Hf Hf O O O Hf O Hf O Hf O O Hf O O O O Hf O O O O O Hf Hf O O Hf Hf O O Hf Hf O Hf O O Hf O O O O O O O O Hf O Hf O Hf O O O O O O Hf O O O Hf Hf Hf Sc Sc O O O O O Sc O Sc Sc O O O V O O Sc V O O O", "tags": "0011100001111100010101111001100101010111011010111111001101100000000000111122222221121211112122221211111121212222222221211112222111221212111121111111111111111111111111", "positions_angstrom": [[10.264, 2.8, 5.391], [2.263, 7.018, 6.936], [8.14, 7.146, 17.339], [4.903, 8.863, 11.506], [3.007, 6.256, 11.081], [3.798, 2.827, 8.181], [10.419, 5.594, 7.431], [8.931, 3.667, 5.9], [3.517, 6.931, 5.933], [2.06, 8.688, 15.051], [4.545, 1.222, 10.043], [3.793, 2.646, 9.805], [9.075, 6.498, 10.54], [3.83, 8.606, 10.328], [2.628, 7.058, 8.516], [5.298, 7.05, 7.757], [6.586, 6.3, 8.349], [8.165, 8.468, 12.239], [7.691, 7.498, 8.414], [6.031, 9.798, 10.875], [1.378, 5.684, 6.753], [8.472, 9.245, 13.592], [3.537, 0.253, 13.728], [9.331, 2.567, 9.954], [0.597, 0.016, 11.017], [4.754, 1.205, 6.239], [3.985, 2.627, 6.576], [7.197, 1.232, 9.612], [9.973, 9.933, 13.459], [5.816, 10.239, 8.21], [1.142, 0.468, 6.022], [5.376, 7.494, 12.206], [9.658, 3.0, 8.462], [2.159, 10.155, 14.338], [2.437, 2.69, 6.028], [3.189, 1.506, 12.798], [10.167, 6.987, 8.208], [7.336, 3.703, 12.922], [2.282, 2.432, 10.505], [4.21, 9.53, 12.866], [7.506, 3.908, 5.114], [1.269, 8.133, 10.439], [5.853, 0.369, 9.67], [3.308, 9.922, 7.332], [8.72, 0.911, 11.808], [5.055, 7.336, 6.169], [0.472, 9.416, 9.832], [9.052, 7.478, 9.271], [6.239, 5.845, 9.839], [7.193, 2.997, 11.483], [9.428, 9.011, 9.653], [2.036, 2.367, 12.09], [1.452, 8.335, 6.428], [1.031, 9.946, 8.428], [2.695, 7.475, 10.054], [0.544, 1.865, 12.681], [5.306, 8.948, 5.946], [8.881, 3.441, 13.423], [4.434, 3.815, 10.669], [5.923, 6.235, 5.304], [10.247, 4.506, 8.614], [1.723, 9.815, 7.006], [6.281, 4.722, 5.875], [6.855, 5.044, 7.364], [4.933, 3.802, 5.947], [8.547, 2.899, 7.283], [9.44, 5.187, 6.21], [0.447, 2.175, 7.876], [0.943, 2.064, 6.307], [4.836, 10.209, 6.904], [10.201, 0.498, 12.26], [8.089, 1.914, 10.725], [0.035, 5.551, 13.25], [0.513, 9.04, 17.944], [0.309, 6.05, 23.339], [0.303, 8.492, 23.401], [9.058, 2.104, 22.978], [2.054, 6.099, 21.38], [3.804, 6.049, 23.338], [2.055, 0.852, 21.396], [2.054, 7.345, 22.97], [3.521, 3.878, 17.744], [5.498, 0.041, 17.66], [9.055, 8.824, 21.588], [0.807, 8.524, 16.027], [5.557, 2.104, 22.978], [0.343, 3.736, 15.245], [5.545, 1.11, 19.375], [5.804, 6.739, 15.391], [1.829, 6.235, 19.277], [5.552, 6.103, 21.38], [1.833, 3.819, 12.811], [0.308, 4.686, 21.862], [2.055, 3.57, 21.581], [7.306, 8.492, 23.403], [0.306, 3.248, 23.397], [4.026, 2.373, 19.174], [9.055, 7.348, 22.971], [2.008, 2.541, 17.722], [3.845, -0.248, 19.71], [5.241, 7.832, 18.323], [7.313, 4.829, 19.7], [0.294, 2.183, 19.545], [8.969, 6.139, 19.213], [3.805, 9.938, 21.879], [7.234, 10.203, 19.752], [9.058, 6.1, 21.384], [7.516, 3.499, 17.799], [7.307, 9.94, 21.881], [5.557, 3.574, 21.583], [7.307, 0.806, 23.356], [2.056, 2.102, 22.979], [0.305, 9.938, 21.879], [9.059, 3.57, 21.579], [7.309, 4.686, 21.86], [0.309, 0.805, 23.355], [3.804, 8.49, 23.399], [9.127, 0.989, 19.221], [3.807, 0.804, 23.354], [6.216, 3.185, 13.926], [3.776, 5.283, 19.593], [0.256, 4.942, 19.764], [9.163, 2.218, 17.622], [5.557, 8.828, 21.591], [7.309, 3.249, 23.393], [5.556, 0.856, 21.396], [5.555, 7.346, 22.97], [0.039, 7.371, 18.951], [7.182, 8.864, 18.163], [9.089, 9.841, 17.931], [3.805, 4.686, 21.862], [2.054, 8.824, 21.588], [7.362, 7.383, 19.617], [9.056, 0.851, 21.398], [7.791, 5.306, 15.516], [7.304, 6.051, 23.334], [0.418, 10.199, 19.712], [2.079, 1.196, 19.24], [1.906, 5.107, 17.687], [6.811, 9.075, 16.213], [3.805, 3.247, 23.395], [6.363, 0.532, 15.636], [3.821, 9.189, 17.785], [5.701, 6.093, 19.246], [2.271, 5.803, 12.868], [4.49, 7.472, 14.069], [3.886, 3.796, 15.886], [2.312, 7.533, 13.922], [9.101, 4.772, 17.767], [7.099, 5.293, 12.633], [4.596, 0.6, 14.873], [5.497, 4.519, 15.189], [3.516, 8.55, 15.858], [0.262, 3.547, 17.975], [8.693, 6.583, 12.382], [7.499, -0.094, 14.139], [7.25, 2.194, 19.309], [2.416, 7.982, 18.54], [7.54, 6.927, 15.702], [2.095, -0.116, 17.691], [5.679, 4.738, 17.679], [5.216, 5.459, 11.393], [0.06, 3.864, 13.678], [8.557, 7.812, 14.532], [4.16, 5.572, 13.564], [6.593, 2.379, 16.447]]}, "run_times": ["melt and quench of 2 cells with the learned potential PET-MAD, 64 runs (166 atoms): 2,687 to 6,491 s each on 4 vCPUs (AMD EPYC, Intel Xeon).", "r²SCAN relaxation, 128 runs (166 atoms): 112 to 1,077 s each on 16 vCPUs (AMD EPYC, Intel Xeon).", "HSE06 single point, 4 runs (166 atoms): 555 to 1,062 s each on 16 vCPUs (AMD EPYC, Intel Xeon)."]}